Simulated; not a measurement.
{"step": "HCOOH* → CHOH* + O*", "covered_by": "F*, 12 in the cell, or 10.7 a nm²", "face": "Mo(110)", "about": "Part of a network of reactions for the thermal atomic layer deposition of Mo on itself. The slab was cut from the crystal at rev-vdW-DF2's lattice (a = 3.149 Å), and is 6.7 Å thick, with its lowest 50% of atoms held. In rev-vdW-DF2's tests of this slab with Cl, CO and an adatom, a finer k-mesh than the energies' moved an energy of adsorption by up to 0.03 eV (1.5%), a wider cell (where the site was the same) by 0.02 eV (0.8%), and more held layers by 0.02 eV (0.9%), where the percentages are of those energies' mean size. ", "method": "Plane-wave PAW DFT in our DFT code. rev-vdW-DF2 made the structures and vibrations, from starts that learned potentials proposed, and r²SCAN+rVV10, optB88-vdW and RPBE are single points on those structures. optB88-vdW is close kin to rev-vdW-DF2, so their agreement shows little. RPBE has no dispersion, so it binds large fragments too weakly, to the slab and to each other. A star marks what is adsorbed. Energies are electronic, with no zero-point energy unless they say so. PET-MAD ran with D3 dispersion. The slab is Mo64, with its lowest 32 atoms held, in a cell of 1.12 nm² by 22.5 Å, with a dipole correction. Its k-mesh is 2×2 shifted for structures and 3×3 for energies, which are extrapolated from a Gaussian smearing of 0.2 eV. Each energy had a search for lower electronic states. rev-vdW-DF2's also tested for a magnet, and the other methods have spin only where it found one. In a bond or a structure the slab's atoms are marked (s) and the layer's (l), and z is from the slab's highest atom under the layer alone. Atoms count as bonded within 1.22 times the sum of their covalent radii plus 0.1 Å, and hollows of different stacking aren't told apart. Wavenumbers are with the slab held still, so by the reduced mass the stretch of a bond to one of its atoms is too low, by up to about half where that atom is much the lighter. The layer is held still too, so the stretch of a heavy atom's bond to one of its light atoms can be several times too low. The layer's copies are spectators, and whatever the equation names is added to them. Every structure has that same count, which stay whole on the slab but are arranged anew, and its energy is taken against the layer alone, as its own search arranged it, which needn't be the lowest way. What is added can squeeze the spectators into the rest of a small cell, which can cost more than on a wide face at this coverage. Only a metal atom that is added, bare or in a complex, may bond to spectators, and not if one of its ligands is their like. Any other bond to one counts as another species, and so as another step. Whether such a layer would form, or last at a process's temperature, isn't tested here. Each reactant and product is at its lowest found, in a cell of its own with the whole layer.", "the_layer_alone_in_rev-vdW-DF2": {"copies_by_their_bonds": {"F to 3 Mo": 8, "F to 2 Mo": 4}}, "search": "The learned potential PET-MAD began 18 scans and 40 guesses with the bonds half made, tried tops in 64 further arrangements of the spectators, and refined the lowest. DFT tried 4 of its lowest paths, and a lower one may exist. Moves between sites, of the spectators too, are taken to be faster than the step.", "known_errors": ["Against 15 barriers of small molecules on Ru, Rh, Ir and NiAl, derived from measurements (three are those of functionals that match molecular beams, one of them RPBE), the mean absolute error was 0.41 eV (46% of the mean size) in rev-vdW-DF2, 0.50 (55%) in r²SCAN+rVV10, 0.35 (39%) in optB88-vdW and 0.16 (18%) in RPBE. On average rev-vdW-DF2 put the 7 from the gas 0.56 eV (77%) too low, the 5 splittings on the surface 0.29 eV (31%) too low and the 3 recombinations 0.28 eV (22%) too high. In rev-vdW-DF2, 29 differences between them of over 0.2 eV (0.87 on average) were 58% off, and 86% had the right sign. So rev-vdW-DF2 missed our pass mark (0.2 eV and 25%, with differences under 50% off and 85% right in sign). RPBE met it. Trends between faces are barely tested. No measured case had a halogen, a precursor or a large ligand, or was on Mo or a silicide.", "That check is of clean faces. Among spectators only two values were checked, water's binding among O on Ru and CO's barrier to burning among O on Rh (with 0.44 of a layer, against the measured 0.5), and the mean absolute error was 0.18 eV (20% of the mean size) in rev-vdW-DF2, 0.33 (37%) in r²SCAN+rVV10, 0.18 (21%) in optB88-vdW and 0.27 (30%) in RPBE. These are too few for a pass.", "A lower arrangement may exist. A fragment that is no step's reactant has seldom had such a start.", "Of 161 random states and tops on covered faces, a search twice as long from another seed found one lower by over 0.1 eV for 29 (18%), by 1.12 eV at most, and only a higher one for 25. It found one for 1 of the 2 that had none.", "In 14 random cases with no spin in the narrower cells, VASP's r²SCAN+rVV10 gave the saddles' heights over their two ends within 0.008 eV of this program's on average (1.0% of their mean size), and 0.04 eV at worst."], "outcome": "On the lowest proposed path DFT found no saddle, and its start relaxed straight to the products. The top is no stationary point: DFT relaxed it with its reacting coordinates held where PET-MAD's path was highest, and with springs on any other bond within the adsorbate that was about to part.", "top_above_the_reactants_eV": {"covered": {"rev-vdW-DF2": 0.44, "r²SCAN+rVV10": 0.53, "optB88-vdW": 0.42, "RPBE": 0.43, "range": "0.11 eV, 24% of their mean size (0.11 eV without RPBE)"}, "clean": {"rev-vdW-DF2": 0.38, "r²SCAN+rVV10": 0.4, "optB88-vdW": 0.36, "RPBE": 0.39}}, "top_above_the_free_molecule_eV": {"covered": {"rev-vdW-DF2": -0.96, "r²SCAN+rVV10": -1.16, "optB88-vdW": -0.98, "signs": "differ, but only by RPBE's"}, "clean": {"rev-vdW-DF2": -1.31, "r²SCAN+rVV10": -1.54, "optB88-vdW": -1.36, "RPBE": -0.28}}, "top_above_the_products_eV": {"covered": {"rev-vdW-DF2": 1.53, "r²SCAN+rVV10": 1.68, "optB88-vdW": 1.5, "RPBE": 1.44, "range": "0.24 eV, 16% of their mean size (0.18 eV without RPBE)"}, "clean": {"rev-vdW-DF2": 1.51, "r²SCAN+rVV10": 1.61, "optB88-vdW": 1.46, "RPBE": 1.51}}, "reaction_energy_eV": {"covered": {"rev-vdW-DF2": -1.08, "r²SCAN+rVV10": -1.15, "optB88-vdW": -1.08, "RPBE": -1.0, "range": "0.15 eV, 14% of their mean size (0.07 eV without RPBE)", "signs": "agree"}, "clean": {"rev-vdW-DF2": -1.13, "r²SCAN+rVV10": -1.21, "optB88-vdW": -1.1, "RPBE": -1.12}}, "rates": {"about": "By transition-state theory, at kT/h over the highest in free energy of the top and the two sides, with no tunnelling, diffusion or count of equivalent paths. Where two fragments meet, a constant is per site, and is to be multiplied by both coverages. The adsorbate's atoms vibrate harmonically on a rigid slab, with imaginary modes and those under 50 cm⁻¹ raised to that, which understates the entropy of what is loosely bound. They leave out the layer's own vibrations and the entropy of its arrangements.", "°C": [200, 300, 400], "forward": {"rev-vdW-DF2_zero_point_change_to_the_top_eV": -0.01, "rev-vdW-DF2_prefactor_over_the_top_at_300_°C_per_s": "6.1e+12", "log10_rate_constant_per_s": {"rev-vdW-DF2": [8.1, 8.9, 9.5], "r²SCAN+rVV10": [7.2, 8.2, 8.9], "optB88-vdW": [8.3, 9.1, 9.7], "RPBE": [8.2, 9.0, 9.6], "range": [1.1, 0.9, 0.8], "range_without_RPBE": [1.1, 0.9, 0.8]}}, "backward": {"rev-vdW-DF2_zero_point_change_to_the_top_eV": 0.06, "rev-vdW-DF2_prefactor_over_the_top_at_300_°C_per_s": "8.3e+12", "log10_rate_constant_per_s": {"rev-vdW-DF2": [-4.0, -1.1, 1.0], "r²SCAN+rVV10": [-5.7, -2.4, -0.2], "optB88-vdW": [-3.7, -0.8, 1.2], "RPBE": [-3.1, -0.3, 1.7], "range": [2.6, 2.1, 1.9], "range_without_RPBE": [2.0, 1.6, 1.4]}}, "from_the_gas": {"about": "Of an ideal gas that is trapped at every collision, and then either leaves or takes this step, on 15 sites a nm². It assumes a free way to where the path begins, which may be a ready hole in the layer, so the real chance may be orders of magnitude lower.", "collisions_per_site_and_s_at_10_Pa": [12000.0, 11000.0, 10000.0], "log10_chance_per_collision_if_the_way_in_is_free": {"rev-vdW-DF2": [0.0, 0.0, 0.0], "r²SCAN+rVV10": [0.0, 0.0, 0.0], "optB88-vdW": [0.0, 0.0, 0.0], "RPBE": [-6.3, -6.0, -5.8], "range": [6.3, 6.0, 5.8], "range_without_RPBE": [0.0, 0.0, 0.0]}}}, "in_rev-vdW-DF2": {"apart": {"HCOOH*": "O to 2 Mo; C to 3 Mo; O to 1 Mo", "CHOH*": "C to 3 Mo; O to 2 Mo", "O*": "O to 3 Mo"}, "along_the_path": {"top": {"eV_against_the_top_on_the_structures_mesh": 0.0, "parting_O1–C2_Å": 1.76, "bonded": "O to 3 Mo; C to 1 Mo"}, "after": {"eV_against_the_top_on_the_structures_mesh": -0.9, "parting_O1–C2_Å": 2.84, "bonded": "O to 3 Mo; C to 3 Mo"}}, "at_the_top": {"bonds_to_the_slab_Å": {"O1–Mo(s)": [2.05, 2.08, 2.19], "C2–Mo(s)": [2.16]}, "own_bonds_Å": {"O1–C2": 1.76, "C2–H3": 1.1, "C2–O4": 1.32, "O4–H5": 0.99}, "bader_charge_e": -0.79, "bader_charges_e": {"O1": -0.98, "C2": 0.57, "H3": 0.1, "O4": -1.1, "H5": 0.62}, "work_function_eV": {"the_layer_alone": 5.59, "with_it": 5.62}, "wavenumbers_cm-1": "156i 111 244 283 315 401 467 519 779 1050 1249 1269 1419 2996 3277", "to_the_nearest_spectators_Å": ["H5–F(l) 1.67", "H3–F(l) 2.39", "H3–F(l) 2.77"], "structure_Å": "O1 0.00 0.00 1.25; C2 1.55 0.19 2.05; H3 1.60 -0.83 2.47; O4 1.50 1.07 3.04; H5 1.62 1.99 2.70; Mo(s) -0.38 -1.63 0.01; Mo(s) -1.19 1.02 -0.08; Mo(s) 1.61 0.71 -0.05; F(l) 1.84 3.33 1.72; F(l) 0.46 -2.73 1.58; F(l) 3.28 -2.80 1.48"}}, "doubts": ["The barrier to getting through the layer from the gas has no estimate here, and may be what limits this step.", "Some of these results are doubtful; see the notes after them."], "notes_on_the_results": {"doubts": ["In rev-vdW-DF2 1 of 5 starts of CHOH* on the clean face didn't stay as they were. The lowest of those became COH* + H*, 0.67 eV below the given state, which may be short-lived."]}, "run_times": ["a search for a fragment's layers with the learned potential PET-MAD (90 atoms): 5,253 s on 16 vCPUs (AMD EPYC).", "anneals by molecular dynamics, and relaxations with a learned potential, and not DFT (76 atoms): 202 s on one shared H100.", "relaxations with a learned potential, and not DFT (76 atoms): 2 s on one shared H100.", "rev-vdW-DF2 relaxation of a slab in our DFT code, 5 runs (76 atoms): 44 to 356 s each on 16 vCPUs (AMD EPYC, Intel Xeon).", "rev-vdW-DF2 single point on a slab in our DFT code, with a search for lower electronic states, 3 runs (76 to 81 atoms): 23 to 771 s each on 16 vCPUs (AMD EPYC, Intel Xeon).", "a search for a fragment's poses with the learned potential PET-MAD (69 atoms): 295 s on 16 vCPUs (AMD EPYC).", "a search for a step's saddles with the learned potential PET-MAD, 2 runs (69 to 81 atoms): 920 to 1,169 s each on 16 vCPUs (AMD EPYC).", "a search for a fragment's poses among spectators with the learned potential PET-MAD (81 atoms): 370 s on 16 vCPUs (AMD EPYC).", "rev-vdW-DF2 search for a saddle and its ends in our DFT code, with the learned potential PET-MAD choosing the steps (81 atoms): 1,118 s on 16 vCPUs (AMD EPYC).", "r²SCAN+rVV10 single point on a slab in our DFT code, with a search for lower electronic states, 2 runs (76 to 81 atoms): 183 to 590 s each on 16 vCPUs (Intel Xeon).", "optB88-vdW single point on a slab in our DFT code, with a search for lower electronic states, 2 runs (76 to 81 atoms): 45 to 54 s each on 16 vCPUs (AMD EPYC, Intel Xeon).", "RPBE single point on a slab in our DFT code, with a search for lower electronic states, 2 runs (76 to 81 atoms): 31 to 94 s each on 16 vCPUs (AMD EPYC, Intel Xeon).", "rev-vdW-DF2 force constants of an adsorbate by finite differences in our DFT code (81 atoms): 651 s on 16 vCPUs (Intel Xeon)."]}